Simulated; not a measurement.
{"formula": "Ca2Ir3PtGe4", "space_group": "P-4m2", "property": "optical response and colour of a metal", "method": {"name": "r²SCAN", "program": "dft", "known_error": "In our tests on 21 metals, its reflectance near 633 nm missed the measured one by 4 percentage points in the median, but by 19 to 28 in copper, TiN and AuAl₂, and in an earlier test by 38 in VN."}, "notes": ["The spectrum is that of independent particles, without local fields or spin–orbit coupling. The free electrons' damping isn't calculated, but taken as 0.1 eV. The transitions between bands are smeared by 0.1 eV, and their lifetimes, which would smooth peaks and dips, are left out.", "A reflectance is a flat surface's at normal incidence, and the colour is that of its mirror reflection in daylight. They and ε are means over polarisations. The film is free-standing and has that mean ε, and the sunlight is AM1.5G. The sphere is far smaller than the wavelength, and a value for a range is a mean over photon energy.", "The lowest plasmon is taken as the first energy at which ε₁ rises through zero with an ε₂ under 2, or under 5 if that zero is sharp. The strongest peak of energy loss can lie far higher. Over 8 eV ε₁ often grazes zero, so the plasmon can be many eV wide, and another zero could have counted. Its energy hasn't been tested against measurement."], "structure": {"cell": {"a": 4.174, "c": 10.369}, "sites": [["Ca", "2g", 0, 0.5, 0.2534], ["Ir", "1a", 0, 0, 0], ["Ir", "2g", 0, 0.5, 0.6289], ["Pt", "1b", 0.5, 0.5, 0], ["Ge", "1c", 0.5, 0.5, 0.5], ["Ge", "1d", 0, 0, 0.5], ["Ge", "2g", 0, 0.5, 0.8645]], "relaxed_in": "r²SCAN", "starting_structure": "a calculated one from the Alexandria database"}, "values": {"unscreened_plasma_energy_of_free_electrons_eV": 3.8, "least_unscreened_plasma_energy_over_polarisations_eV": 2.34, "polarisation_of_plasmon_and_onset": "across c", "lowest_plasmon_eV": 18.27, "interband_onset_eV": null, "reflectance_percent": {"450 nm": 49, "550 nm": 54, "633 nm": 63, "650 nm": 65}, "permittivity_at_633_nm": {"ε1": -8.9, "ε2": 12}, "interband_ε2": {"0.5 eV": 52, "0.75 eV": 63, "1 eV": 43, "1.25 eV": 39, "1.5 eV": 31, "2 eV": 11, "3 eV": 8.3, "5 eV": 6.5}, "plasmonic_quality_−ε1/ε2_at_633_nm": 0.73, "colour_CIELAB": {"L*": 79, "a*": 4, "b*": 6, "C*": 7}, "sunlight_absorbed_by_an_opaque_piece_percent": 38, "daylight_through_a_10_nm_film_percent": 35, "width_of_hyperbolic_range_eV": 0.0, "absorption_of_a_small_sphere_in_water_um2_per_um3": {"400 to 700 nm": 23, "700 to 1350 nm": 4.5}, "mean_interband_ε2_from_800_to_2500_nm": 46}, "ground_state": {"method": "r²SCAN", "program": "dft", "energy_above_hull_meV_per_atom": 58, "magnetic_order": "none"}, "notes_on_the_results": {"notes": ["The free electrons' plasma energy is 3.80 eV (4.3 across c and 2.3 along c). The plasmon is given for light polarised across c, where the crystal conducts best. That polarisation's ε₁ first rises through zero at 3.23 eV, but with an ε₂ of 6.9 that is too damped to count as a plasmon. The lowest zero that is sharp, or has little loss, is the plasmon at 18.27 eV.", "Up to 8 eV, the mean ε₂ of the transitions between bands has a local peak of 7.6 at 6.9 eV. For light polarised across c, the ε₂ of the transitions between bands is already over 1 at 0.3 eV, the lowest energy that is looked at, so no onset is given. A clear window, in which it stays under 1 just above the plasmon, is looked for only where the plasmon lies under 5 eV.", "At 633 nm, by axis, ε is −4.9 + 13i across c and −17 + 11i along c. Depending on the polarisation, it reflects 56% across c and 79% along c, a contrast of 23 points.", "The absorption of a small sphere of it in water has no strong, clear peak between 0.5 and 5 eV, but rises to 51 μm² per μm³ by 5 eV. The sphere's plasmon needs ε₁ near −3.5 and a small ε₂.", "From 0.3 eV, the lowest energy that is looked at, to 0.86 eV, ε₁ is negative for one polarisation and positive for another, and that is the widest of several such stretches. But to count as hyperbolic it has to be larger in size than ε₂ in both, and no such range is 0.05 eV wide. Within that stretch it comes nearest at 0.44 eV, where ε is −61 + 74i across c and 48 + 56i along c."]}, "run_times": {"this_property": ["r²SCAN single point with independent-particle optics (10 atoms, 384 k-points, 192-point k-mesh for the optics, 160 bands, k·p interpolation between the k-points): 2.6 min on 4 vCPUs (AMD EPYC)."]}}